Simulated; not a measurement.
{"material": "amorphous Zr₉₅Al₅ oxynitride with 18% N", "family": "amorphous high-κ oxides", "design": {"base": "Zr", "second": "Al", "second_percent": 5, "third": null, "third_percent": 0, "fourth": null, "fourth_percent": 0, "nitrogen": 18}, "nominal_atomic_percent": {"Al": 1.78, "N": 11.6, "O": 52.84, "Zr": 33.78}, "method": "One cell of this glass, which learned potentials quenched from the melt and DFT then relaxed. One cell's values scatter about the glass's. Springs kept the hot anions from pairing. So fast a quench leaves more disorder than a real glass has, and the composition may really crystallise or unmix. VASP then calculated the cells in r²SCAN+rVV10 at one k-point, without spin. A cell counts as relaxed if no force is over 0.15 eV/Å. A learned potential proposes how the ions follow a strain or a field, and directions in which it slides are pinned. That can leave one cell's modulus a fifth too high. The moduli are Voigt's averages, an upper bound. Neighbours are counted within 1.32 times the cation's usual distance to its three nearest anions, and their means are over the cations. The mean bond length averages each kind of bond's median. The formation energy is from the elements' crystals and molecules, whose runs had their own cutoff and k-meshes, with no correction. The electrons' responses are plain r²SCAN's. The spectrum is of independent electrons on a finer mesh, with the empty bands raised by HSE06's shift. Tauc's line is fitted where α is 30,000 to 200,000 per cm, and no gap is given where it ends well below the cells' lowest transitions. The index is at 633 nm, from ε∞ in a finite field, with that spectrum's dispersion.", "check_against_measurements": {"summary": "Against measurements on dense films and bulk glasses of oxides and oxynitrides, this method's mean error, and its root-mean-square error in a change, were: density 1% low and 5% (45 cases); Young's modulus 18% low and 21% (29 cases); index 1% high and 3% (34 cases); dielectric constant κ 3% low and 37% (76 cases); Tauc gap 13% low and 23% (31 cases, and 1 with no value). Over amorphous materials of all sorts, they were 1% high and 2% for 50 bond lengths, and 1% high and 13% for 53 coordination numbers. No formation energy or thermal conductivity was compared.", "properties": {"density": {"bar": "met", "least_change_taken_as_resolved": "12%"}, "Young's modulus": {"bar": "missed, with an error in a change of 21% (23% among films), against a bar of 11% and 64% for predicting no change", "least_change_taken_as_resolved": "26%"}, "refractive index": {"bar": "missed, with an error in a change of 4.1% among films, against a bar of 3.5% and 19% for predicting no change", "least_change_taken_as_resolved": "7%"}, "dielectric constant κ": {"bar": "missed, with an error in a change of 37% (45% among films), against a bar of 15% and 90% for predicting no change", "least_change_taken_as_resolved": "57%"}, "Tauc gap": {"bar": "missed, with an error in a change of 23%, against a bar of 9% and 39% for predicting no change", "least_change_taken_as_resolved": "26%"}, "mean bond length": {"bar": "missed, with an error in a change of 2.7% among films, against a bar of 2% and 22% for predicting no change", "least_change_taken_as_resolved": "4%"}, "mean coordination number": {"bar": "missed, with an error in a change of 13% (15% among films), against a bar of 10% and 69% for predicting no change", "least_change_taken_as_resolved": "17%"}}}, "known_limit": "In the comparison with measurements, five of nine films with much La or Zr had a calculated κ of 1.6 to 1.8 times the measured one, though two of LaLuO₃ had a third too little. So a rise in κ that comes from adding either may not be real.", "atoms_in_the_cell": {"Al": 2, "N": 12, "O": 53, "Zr": 34}, "density_g_per_cm3": 5.564, "youngs_modulus_gpa": 143.329, "mean_coordination": 6.389, "mean_bond_length_angstrom": 2.132, "formation_energy_ev_per_atom": -3.231, "bulk_modulus_gpa": 144.056, "shear_modulus_gpa": 53.714, "failures": [], "structure_from_the_learned_potential": {"cubic_cell_side_angstrom": 10.738, "positions_angstrom": {"Al": [[1.267, 2.707, 3.66], [2.455, 1.569, 6.44]], "N": [[6.261, 5.591, 3.963], [6.08, 6.379, 7.111], [6.982, 9.544, 1.937], [2.313, 9.443, 4.548], [8.852, 0.999, 8.458], [0.066, 9.402, 9.137], [9.997, 9.934, 3.199], [7.64, 4.793, 0.99], [8.883, 0.106, 5.611], [1.373, 10.271, 0.977], [4.876, 8.085, 4.59], [0.105, 8.747, 6.448]], "O": [[7.615, 5.04, 8.992], [3.915, 8.127, 1.308], [10.266, 4.024, 9.26], [0.063, 3.538, 6.346], [9.933, 2.118, 0.74], [2.802, 8.154, 7.204], [4.343, 5.374, 1.119], [2.401, 8.495, 9.766], [1.208, 0.896, 3.69], [4.119, 10.446, 2.759], [10.224, 4.595, 1.104], [3.367, 5.851, 6.077], [5.206, 3.166, 0.039], [5.126, 4.429, 8.488], [7.638, 3.003, 3.852], [9.503, 7.071, 1.419], [2.457, 2.644, 5.021], [0.811, 0.932, 6.733], [2.732, 3.017, 7.48], [7.435, 1.684, 1.167], [8.029, 8.286, 6.565], [8.373, 5.433, 5.975], [6.063, 7.066, 1.82], [4.789, 6.696, 9.945], [5.411, 8.551, 8.631], [1.876, 5.112, 1.166], [9.4, 6.953, 8.278], [6.408, 0.464, 4.106], [0.313, 6.778, 10.138], [2.772, 3.229, 10.337], [3.462, 0.669, 9.081], [9.36, 10.286, 0.595], [2.483, 6.012, 8.886], [2.574, 6.943, 3.402], [4.98, 2.376, 2.565], [8.313, 2.93, 6.633], [1.287, 7.684, 1.536], [3.861, 4.491, 3.423], [10.14, 2.566, 3.397], [3.721, 0.362, 6.467], [1.023, 4.508, 4.085], [5.93, 1.558, 8.289], [0.775, 6.182, 6.577], [7.815, 9.43, 9.061], [5.762, 3.067, 5.964], [0.805, 1.673, 9.452], [1.729, 2.612, 1.918], [9.223, 5.139, 3.355], [5.759, 10.557, 10.564], [6.068, 10.248, 6.422], [0.193, 7.167, 4.22], [8.204, 7.715, 4.11], [7.411, 7.17, 10.417]], "Zr": [[6.534, 7.152, 5.289], [5.046, 10.492, 8.166], [0.301, 10.354, 5.022], [10.736, 0.692, 2.019], [5.849, 8.471, 0.33], [10.296, 2.321, 7.956], [7.382, 7.456, 8.375], [6.833, 4.403, 7.211], [10.551, 8.629, 0.438], [4.506, 6.452, 3.02], [8.078, 9.734, 3.714], [2.745, 6.697, 0.098], [5.632, 3.617, 4.07], [4.135, 6.789, 7.918], [5.966, 5.04, 10.486], [7.975, 0.429, 10.238], [2.085, 7.56, 5.315], [9.274, 5.639, 10.217], [2.501, 9.162, 2.472], [3.614, 3.528, 1.522], [9.322, 3.808, 4.947], [4.476, 10.066, 4.79], [9.703, 7.1, 5.835], [1.704, 10.54, 9.714], [0.494, 5.94, 2.579], [0.958, 7.616, 8.312], [7.841, 6.399, 2.382], [4.195, 2.693, 8.991], [0.788, 3.346, 0.075], [9.301, 9.836, 7.625], [1.967, 4.422, 6.067], [8.644, 3.246, 1.926], [5.875, 0.532, 1.93], [7.219, 1.177, 6.033]]}}, "structure_relaxed_by_dft": {"cubic_cell_side_angstrom": 10.758, "positions_angstrom": {"Al": [[1.26, 2.681, 3.671], [2.469, 1.564, 6.472]], "N": [[6.285, 5.617, 3.913], [6.083, 6.377, 7.122], [6.914, 9.418, 1.994], [2.339, 9.454, 4.573], [8.91, 1.016, 8.49], [0.067, 9.425, 9.142], [10.008, 9.915, 3.197], [7.696, 4.788, 0.968], [8.919, 0.126, 5.6], [1.353, 10.275, 0.975], [4.974, 8.129, 4.545], [0.1, 8.767, 6.443]], "O": [[7.608, 5.14, 9.031], [3.966, 8.129, 1.357], [10.269, 4.037, 9.288], [0.062, 3.549, 6.352], [9.923, 2.119, 0.744], [2.773, 8.154, 7.22], [4.236, 5.381, 1.073], [2.41, 8.528, 9.796], [1.214, 0.858, 3.656], [4.111, 10.477, 2.774], [10.236, 4.585, 1.122], [3.362, 5.865, 6.081], [5.207, 3.202, 0.087], [5.124, 4.473, 8.553], [7.642, 2.937, 3.963], [9.552, 7.064, 1.478], [2.449, 2.612, 5.03], [0.816, 0.933, 6.745], [2.742, 3.029, 7.49], [7.46, 1.654, 1.242], [8.02, 8.312, 6.559], [8.363, 5.438, 5.981], [6.073, 6.824, 1.587], [4.828, 6.769, 9.958], [5.437, 8.59, 8.563], [1.839, 5.122, 1.16], [9.434, 6.996, 8.222], [6.435, 0.431, 4.043], [0.279, 6.811, 10.155], [2.766, 3.234, 10.375], [3.486, 0.681, 9.107], [9.356, 10.3, 0.596], [2.493, 6.04, 8.928], [2.608, 6.989, 3.413], [4.969, 2.355, 2.598], [8.323, 2.942, 6.679], [1.298, 7.697, 1.531], [3.884, 4.531, 3.407], [10.16, 2.55, 3.434], [3.727, 0.354, 6.506], [1.048, 4.493, 4.073], [5.945, 1.622, 8.4], [0.777, 6.174, 6.604], [7.804, 9.513, 9.032], [5.743, 3.125, 5.982], [0.824, 1.689, 9.478], [1.711, 2.609, 1.922], [9.19, 5.088, 3.343], [5.805, 10.577, 10.627], [6.095, 10.388, 6.403], [0.2, 7.119, 4.25], [8.255, 7.69, 4.126], [7.573, 7.301, 10.427]], "Zr": [[6.562, 7.125, 5.301], [5.102, 10.566, 8.18], [0.31, 10.379, 5.024], [10.735, 0.679, 1.999], [5.901, 8.481, 0.331], [10.342, 2.35, 7.981], [7.399, 7.487, 8.382], [6.829, 4.397, 7.282], [10.552, 8.636, 0.451], [4.525, 6.481, 2.969], [8.09, 9.706, 3.718], [2.74, 6.721, 0.102], [5.621, 3.64, 4.078], [4.146, 6.821, 7.937], [5.955, 5.099, 10.581], [8.004, 0.475, 10.244], [2.064, 7.559, 5.329], [9.275, 5.652, 10.261], [2.511, 9.181, 2.483], [3.591, 3.525, 1.534], [9.318, 3.81, 4.985], [4.49, 10.092, 4.802], [9.719, 7.106, 5.882], [1.721, 10.544, 9.725], [0.486, 5.939, 2.577], [0.947, 7.62, 8.326], [7.85, 6.415, 2.396], [4.202, 2.723, 9.044], [0.781, 3.349, 0.078], [9.317, 9.882, 7.632], [1.972, 4.424, 6.063], [8.671, 3.254, 1.959], [5.874, 0.518, 1.931], [7.268, 1.233, 5.896]]}}, "run_times": ["melt and quench on the learned potential PET-MAD-S 1.6 (with VASP's single points, to correct its pressure), 6 runs (99 to 104 atoms): 9,101 to 13,857 s each on 4 vCPUs (AMD EPYC).", "r²SCAN+rVV10 relaxation in VASP, 6 runs (99 to 104 atoms): 445 to 602 s each on 16 vCPUs (AMD EPYC, Intel Xeon).", "r²SCAN response to a field in VASP, 4 runs (99 to 104 atoms): 1,074 to 2,718 s each on 16 vCPUs (AMD EPYC, Intel Xeon).", "r²SCAN+rVV10 force constants in VASP, 4 runs (99 to 104 atoms): 508 to 904 s each on 16 vCPUs (AMD EPYC).", "r²SCAN+rVV10 elastic constants in VASP, 6 runs (99 to 104 atoms): 858 to 1,562 s each on 16 vCPUs (AMD EPYC, Intel Xeon).", "HSE06 levels in VASP, 4 runs (99 to 104 atoms): 212 to 371 s each on 16 vCPUs (AMD EPYC, Intel Xeon).", "r²SCAN optical spectrum in VASP, 4 runs (99 to 104 atoms): 671 to 795 s each on 16 vCPUs (AMD EPYC, Intel Xeon)."]}